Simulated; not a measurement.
{"material": "amorphous Ge₃₃Te₆₇", "family": "selector and phase-change alloys", "design": {"base": "Te", "second": "Ge", "second_percent": 33, "third": null, "third_percent": 0, "fourth": null, "fourth_percent": 0}, "nominal_atomic_percent": {"Ge": 33.0, "Te": 67.0}, "method": "One cell of this glass, which learned potentials quenched from the melt and DFT then relaxed. One cell's values scatter about the glass's. The melts were cooled under a load, which was chosen to bring six trial glasses near their measured densities. So fast a quench leaves more disorder than a real glass has, and the composition may really crystallise or unmix. VASP then calculated the cells in r²SCAN+rVV10 at one k-point, without spin. A cell counts as relaxed if no force is over 0.15 eV/Å. A learned potential proposes how the ions follow a strain or a field, and directions in which it slides are pinned. That can leave one cell's modulus a fifth too high. The moduli are Voigt's averages, an upper bound. Neighbours are counted within 0.4 Å of the sum of their covalent radii but not across four-membered rings, and their means are over the atoms. The mean bond length averages each kind of bond's median. The formation energy is from the elements' crystals and molecules, whose runs had their own cutoff and k-meshes, with no correction. The electrons' responses are plain r²SCAN's. The spectrum is of independent electrons on a finer mesh, with the empty bands raised by HSE06's shift. Tauc's line is fitted where α is 100,000 to 400,000 per cm. The index is at 1550 nm, from that spectrum alone. The index leaves out the defects' absorption, below the Tauc gap or under 0.25 eV in r²SCAN. A nearly gapless cell's index can be a fifth from the others'.", "check_against_measurements": {"summary": "Against measurements on chalcogenide films and glasses, this method's mean error, and its root-mean-square error in a change, were: density 3% low and 4% (32 cases, and 1 with no value); Young's modulus 14% low and 20% (32 cases); index 7% high and 11% (18 cases); dielectric constant κ 4% high and 24% (8 cases, and 2 with no value); Tauc gap 22% low and 29% (27 cases). Over amorphous materials of all sorts, they were 1% high and 2% for 50 bond lengths, and 1% high and 13% for 53 coordination numbers. Between like materials the Tauc gap did no better than predicting no change. There were too few cases to judge dielectric constant κ. No formation energy or thermal conductivity was compared.", "properties": {"density": {"bar": "met", "least_change_taken_as_resolved": "10%"}, "Young's modulus": {"bar": "missed, with an error in a change of 20%, against a bar of 13% and 44% for predicting no change", "least_change_taken_as_resolved": "22%"}, "refractive index": {"bar": "missed, with an error in a change of 11%, against a bar of 3.5% and 22% for predicting no change", "least_change_taken_as_resolved": "13%"}, "mean bond length": {"bar": "missed, with an error in a change of 2.7% among films, against a bar of 2% and 22% for predicting no change", "least_change_taken_as_resolved": "4%"}, "mean coordination number": {"bar": "missed, with an error in a change of 13% (15% among films), against a bar of 10% and 69% for predicting no change", "least_change_taken_as_resolved": "17%"}}, "failed": {"Tauc gap, between like materials": "an error in a change of 29%, against a bar of 9% and 24% for predicting no change"}}, "atoms_in_the_cell": {"Ge": 33, "Te": 67}, "density_g_per_cm3": 5.458, "youngs_modulus_gpa": 23.802, "mean_coordination": 2.72, "mean_bond_length_angstrom": 2.683, "formation_energy_ev_per_atom": 0.062, "static_dielectric_constant": 29.193, "refractive_index": 4.798, "tauc_gap_ev": 0.46, "bulk_modulus_gpa": 18.15, "shear_modulus_gpa": 9.287, "electronic_dielectric_constant": 17.545, "hse06_gap_between_levels_at_gamma_ev": 0.751, "failures": [], "structure_from_the_learned_potential": {"cubic_cell_side_angstrom": 14.915, "positions_angstrom": {"Ge": [[12.602, 10.995, 5.717], [6.535, 13.661, 8.652], [4.863, 7.179, 4.304], [8.607, 3.099, 0.948], [10.022, 1.317, 4.109], [7.364, 4.737, 8.49], [3.418, 12.446, 5.932], [5.217, 5.892, 11.202], [11.888, 14.594, 4.465], [0.589, 13.84, 6.723], [10.969, 5.187, 8.993], [8.543, 4.53, 6.313], [10.808, 0.347, 0.701], [9.603, 11.001, 8.447], [12.208, 13.301, 12.417], [4.74, 2.038, 10.226], [0.458, 0.653, 11.725], [1.751, 2.785, 2.628], [14.489, 3.883, 7.419], [5.903, 12.672, 0.556], [3.274, 11.875, 8.437], [11.34, 1.877, 11.895], [9.624, 6.167, 12.411], [6.962, 1.529, 2.021], [11.733, 7.106, 1.088], [0.23, 11.792, 11.039], [13.731, 6.497, 13.074], [1.724, 7.253, 11.748], [8.17, 7.44, 1.122], [1.1, 6.723, 1.04], [6.194, 10.011, 6.968], [3.667, 0.97, 2.53], [1.14, 6.243, 4.443]], "Te": [[1.377, 10.249, 9.277], [13.664, 14.85, 2.526], [5.276, 0.498, 0.246], [2.659, 14.386, 12.626], [9.16, 10.306, 10.987], [7.783, 11.177, 1.756], [2.958, 5.897, 9.888], [8.922, 1.902, 6.393], [3.276, 9.131, 12.749], [0.084, 6.421, 6.848], [11.8, 4.825, 13.426], [6.013, 3.571, 12.079], [5.625, 1.551, 4.231], [10.923, 7.461, 10.337], [12.927, 10.779, 11.899], [7.122, 5.258, 4.243], [1.722, 0.865, 5.253], [8.708, 14.527, 2.498], [8.64, 9.07, 6.962], [2.046, 8.464, 3.304], [10.675, 3.339, 2.558], [10.55, 14.386, 10.752], [8.199, 12.648, 12.171], [5.701, 11.125, 9.388], [7.309, 5.207, 0.118], [3.666, 4.512, 1.827], [5.142, 3.575, 8.017], [10.875, 12.629, 14.723], [3.553, 2.988, 14.042], [1.536, 2.223, 8.01], [14.183, 7.711, 10.802], [7.025, 7.033, 9.718], [9.183, 3.527, 9.956], [9.165, 1.513, 13.741], [4.701, 14.721, 7.029], [10.7, 12.303, 4.483], [12.936, 0.272, 6.801], [13.922, 8.353, 0.026], [13.181, 2.73, 5.464], [13.312, 12.428, 1.315], [4.413, 8.019, 6.931], [3.236, 14.303, 9.511], [2.055, 9.661, 5.913], [3.383, 4.92, 4.777], [13.358, 0.594, 13.515], [1.111, 5.298, 13.549], [9.188, 7.302, 3.527], [12.262, 11.013, 8.295], [1.4, 12.079, 13.337], [6.106, 9.019, 1.414], [11.178, 9.348, 2.546], [14.482, 5.163, 2.677], [12.682, 8.576, 4.742], [1.379, 2.945, 10.859], [13.148, 3.901, 9.671], [14.327, 14.004, 9.934], [5.638, 11.782, 13.017], [4.995, 7.103, 13.483], [1.112, 1.917, 0.214], [3.604, 11.59, 1.26], [10.8, 5.8, 6.45], [6.95, 0.545, 10.478], [9.921, 8.355, 14.266], [2.737, 13.469, 3.151], [14.911, 11.869, 4.878], [8.801, 13.277, 7.462], [5.733, 11.524, 4.985]]}}, "structure_relaxed_by_dft": {"cubic_cell_side_angstrom": 14.933, "positions_angstrom": {"Ge": [[12.647, 10.966, 5.645], [6.624, 13.76, 8.605], [4.677, 7.297, 4.19], [8.68, 3.098, 0.965], [10.142, 1.3, 4.106], [7.545, 4.901, 8.501], [3.272, 12.715, 6.364], [5.217, 5.962, 11.184], [12.094, 14.668, 4.554], [0.777, 13.715, 6.729], [11.226, 5.284, 9.059], [8.646, 4.598, 6.275], [10.816, 0.136, 0.617], [9.572, 11.035, 8.263], [12.425, 13.31, 11.952], [4.828, 2.185, 10.117], [0.601, 0.389, 11.839], [1.718, 3.007, 2.534], [14.449, 3.835, 7.523], [5.972, 12.641, 0.571], [3.314, 11.952, 8.744], [11.411, 1.933, 11.845], [9.596, 6.243, 12.37], [6.974, 1.558, 2.049], [11.758, 7.158, 0.987], [0.49, 11.424, 12.041], [13.717, 6.611, 13.101], [1.658, 7.292, 11.635], [8.185, 7.479, 1.055], [1.239, 6.71, 0.949], [6.09, 10.055, 6.781], [3.586, 0.955, 2.439], [1.173, 6.225, 4.45]], "Te": [[1.584, 10.088, 9.183], [14.156, 14.771, 2.899], [5.314, 0.453, 0.231], [2.732, 14.081, 12.858], [9.258, 10.489, 10.876], [7.688, 11.146, 2.075], [3.001, 5.898, 9.82], [8.852, 1.879, 6.312], [3.149, 9.187, 12.713], [0.148, 6.354, 6.907], [11.789, 4.928, 13.435], [6.134, 3.655, 11.997], [5.604, 1.45, 4.221], [10.898, 7.587, 10.323], [12.875, 10.632, 11.858], [7.181, 5.246, 4.249], [1.104, 0.779, 4.896], [8.744, 14.573, 2.519], [8.584, 9.185, 6.654], [2.117, 8.456, 3.433], [10.74, 3.342, 2.572], [10.653, 14.609, 10.523], [8.217, 12.836, 11.955], [5.816, 11.156, 9.251], [7.363, 5.198, 0.094], [3.751, 4.498, 1.623], [5.328, 3.739, 7.95], [10.63, 12.612, 14.449], [3.561, 2.966, 13.976], [1.41, 2.062, 8.013], [14.081, 7.876, 10.794], [7.072, 7.157, 9.769], [9.374, 3.656, 9.942], [9.19, 1.529, 13.776], [4.703, 14.857, 7.176], [10.817, 12.372, 4.392], [12.829, 0.043, 7.021], [13.994, 8.443, 0.009], [12.287, 2.803, 6.425], [12.927, 12.28, 1.147], [4.502, 7.921, 6.926], [3.431, 14.23, 10.112], [1.978, 9.504, 6.408], [3.411, 4.874, 4.686], [13.318, 0.503, 13.408], [1.021, 5.29, 13.358], [9.203, 7.271, 3.467], [12.203, 10.949, 8.212], [0.339, 12.615, 14.496], [6.077, 9.035, 1.351], [11.119, 9.367, 2.492], [14.536, 5.207, 2.604], [12.834, 8.591, 4.519], [1.382, 2.682, 10.772], [13.489, 4.177, 9.958], [14.603, 13.475, 10.254], [5.819, 11.776, 13.019], [4.812, 7.1, 13.486], [1.209, 1.871, 0.142], [3.631, 11.558, 1.048], [11.002, 5.777, 6.416], [7.124, 0.815, 10.248], [9.937, 8.441, 14.223], [2.704, 13.398, 2.927], [0.139, 11.685, 5.04], [8.748, 13.295, 7.176], [5.198, 11.606, 4.908]]}}, "run_times": ["melt and quench on a learned NEP in LAMMPS, and an anneal on PET-MAD-S 1.6, 6 runs (100 atoms): 1,046 to 1,295 s each on 4 vCPUs (AMD EPYC).", "r²SCAN+rVV10 relaxation in VASP, 6 runs (100 atoms): 839 to 1,912 s each on 16 vCPUs (AMD EPYC, Intel Xeon).", "r²SCAN response to a field in VASP, with no result, 2 runs: 97 to 9,733 s each on 16 vCPUs (AMD EPYC).", "r²SCAN+rVV10 elastic constants in VASP, 6 runs (100 atoms): 921 to 1,418 s each on 16 vCPUs (AMD EPYC, Intel Xeon).", "HSE06 levels in VASP, 4 runs (100 atoms): 211 to 292 s each on 16 vCPUs (AMD EPYC, Intel Xeon).", "r²SCAN optical spectrum in VASP, 4 runs (100 atoms): 437 to 576 s each on 16 vCPUs (AMD EPYC, Intel Xeon).", "r²SCAN response to a field in VASP, 2 runs (100 atoms): 1,750 to 2,823 s each on 16 vCPUs (AMD EPYC, Intel Xeon).", "r²SCAN+rVV10 force constants in VASP, 2 runs (100 atoms): 495 to 605 s each on 16 vCPUs (AMD EPYC, Intel Xeon)."]}